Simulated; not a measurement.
{"series": "Co on Bi's site in different crystals", "what_changes": "the host, in order of its band gap", "about": "These values are gathered from the members' own records, and the series may have further members that aren't given here. A pair of members is compared in the methods that have both. The methods disagree on it if two put it in opposite orders, each by more than any stated margin, and it's otherwise too close to tell if one is within that margin. Signs are counted likewise. A percentage is null where the mean size is within the margin. Agreement between methods doesn't show that they're right.", "quantities": [{"quantity": "formation energy from the elements at 0 K, with the Fermi level in mid-gap, in eV", "methods_and_checks": ["The guest comes from its element at 0 K, and any atom that it replaces returns to its own, so no compound limits their chemical potentials. The Fermi level is in the middle of HSE06's gap, and each method has its own lowest charge there. The elements have r²SCAN's structures and magnetic orders in each method, but for weak moments and moves worth under 0.05 eV, and any change that r²SCAN found in a larger supercell is added in each. Unless it's noted otherwise, the r²SCAN and rev-vdW-DF2 values are VASP's, shifted by our DFT code's difference from it on single points in r²SCAN. The HSE06 value comes from the same code and supercells as its levels, with no dispersion forces. The rev-vdW-DF2 value comes from single points in VASP on r²SCAN's structures and spins, at each charge within 0.5 eV of the lowest in r²SCAN. HSE06's and rev-vdW-DF2's formation energies haven't been checked against measurements."], "members": [{"member": "BiSbTe3 (P2/m)", "note": "The charge in mid-gap is −1 in r²SCAN+rVV10, 0 in rev-vdW-DF2.", "r²SCAN+rVV10": 1.08, "rev-vdW-DF2": 1.25}, {"member": "Bi2Se3 (R-3m)", "note": "The charge in mid-gap is −1 in r²SCAN+rVV10, 0 in rev-vdW-DF2.", "r²SCAN+rVV10": 1.25, "rev-vdW-DF2": 1.51}, {"member": "Bi2Te3 (R-3m)", "note": "The charge in mid-gap is −1 in r²SCAN+rVV10, 0 in rev-vdW-DF2.", "r²SCAN+rVV10": 1.38, "rev-vdW-DF2": 1.5}], "agreement": {"margin": 0.1, "rev-vdW-DF2 against r²SCAN+rVV10": {"on_each_member's_sign": {"agree": 3, "disagree": 0}, "on_each_pair's_order": {"agree": 2, "disagree": 0, "too_close_to_tell": 1}, "mean_difference": 0.183, "mean_absolute_difference_as_percent_of_the_mean_size": 14.8, "mean_absolute_difference_in_changes_between_members_as_percent_of_their_mean_size": 46.7}}}, {"quantity": "the acceptor level, at which it turns negative, in eV above the valence-band top", "methods_and_checks": ["Each member is one guest atom in a supercell at one k-point, corrected for the cell's size, and usually by a larger cell in r²SCAN, which in narrow gaps has four. With VASP its structures were searched for in PBEsol and relaxed in r²SCAN, with rVV10 where that is named. The hybrids HSE06 and DD-RSH-CAM, in our DFT code, start mainly from those and from each other's, and r²SCAN's levels are set against HSE06's band edges, so the three aren't independent. Spin–orbit coupling is left out. Where an element has several sites, members may be on different ones. A value that isn't settled is left out, and the members' own records have further doubts. On 104 measured levels r²SCAN was 14% of the gap off on average, which passed our mark. It missed on 3d metals on a site and in Ge. On 105 measured levels HSE06 was 13% of the gap off on average, which passed our mark. It missed on 3d metals on a site, on interstitials and in Ge. On 98 measured levels DD-RSH-CAM was 16% of the gap off on average, which passed our mark. It missed on 3d metals on a site, on interstitials, in Ge, on single acceptors, on interstitial hydrogen and on 3d metals. The tests of the method as it's run here weren't blind: the calculation, and our rules for which values count, were refined after results on those cases had been seen, though nothing was fitted to them. In earlier blind tests against measurement, all three passed our mark on hydrogen and missed it on single donors, and r²SCAN passed it on 3d metals and missed it on single acceptors. A level in the gap is never negative, so the tally of signs says nothing here."], "members": [{"member": "Bi2Se3 (R-3m)", "note": "It isn't settled in HSE06 and DD-RSH-CAM.", "r²SCAN+rVV10": 0.06}, {"member": "Bi2Te3 (R-3m)", "note": "It isn't settled in HSE06 and DD-RSH-CAM.", "r²SCAN+rVV10": 0.21}]}]}